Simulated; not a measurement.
{"formula": "Ba2PdAg3Bi4", "space_group": "P-4m2", "property": "orbital make-up of the electronic states", "method": {"name": "r²SCAN+rVV10, with Löwdin's projections of the states", "program": "our DFT code", "known_error": "In our tests on 61 crystals, our DFT code and VASP agreed within 0.05 eV on a centre and 1 point on a share nine times in ten, but another choice of orbitals often changes a share by 10 to 60% of itself, and typically moves a centre by 0.1 eV, or by 0.3 for an early metal's d and 0.7 for a metal's p."}, "notes": ["Our DFT code projects the states on free atoms' orbitals, made orthogonal by Löwdin's method, and our own script averages over energy, so counts and shares are approximate.", "A shell's centre is the mean energy of the middle 80% of its filled states, over all its element's atoms, and its marks are the means around their 10% and 90% points. Its count includes its share of the bonds, so a formally empty shell has one too.", "Energies are from the Fermi level, and states are counted down to −12 eV, or −17 for Ba 5p, Bi 6s and Bi 6p. A shell may have gaps between its marks, so its centre is a mean and needn't be a level. Weight in a distant band can pull a mark far out, and the centre too.", "Densities of states are of both spins, and are converged to about 5%, except beside narrow peaks and in dips. Those at the Fermi level are averaged over about 0.1 eV, so beside a steep edge they take in its tail.", "The rest of the states lies in shells that aren't named, such as most elements' outer s, or in no orbital, as between the atoms. Most metals' empty p shells aren't projected on, so their neighbours' counts and shares take in part of that weight.", "The empty d shell of Ba is projected on for the shares, and not for the counts.", "The d shell of Ba is wide enough to take in part of the neighbours' states, so its weight at the Fermi level can be too high.", "These states are calculated without spin–orbit coupling, which would split Ba 5p and Bi 6p."], "values": {"filled_shells": {"Ba 5p": {"electrons_per_atom": 6.0, "centre_eV": -13.96, "lower_mark_eV": -14.1, "upper_mark_eV": -13.6}, "Pd 4d": {"electrons_per_atom": 9.5, "centre_eV": -2.55, "lower_mark_eV": -3.5, "upper_mark_eV": -1.2}, "Ag 4d": {"electrons_per_atom": 9.8, "centre_eV": -5.1, "lower_mark_eV": -5.6, "upper_mark_eV": -4.1}, "Bi 6s": {"electrons_per_atom": 1.8, "centre_eV": -11.09, "lower_mark_eV": -12.1, "upper_mark_eV": -6.2}, "Bi 6p": {"electrons_per_atom": 3.9, "centre_eV": -2.69, "lower_mark_eV": -5.5, "upper_mark_eV": -0.6}}, "states_at_the_fermi_level_per_eV_per_atom": 0.44, "mean_states_per_eV_per_atom_in_ranges_from_the_fermi_level": {"−1.5 to 0 eV": 0.51, "−0.3 to 0 eV": 0.36, "0 to 0.3 eV": 0.44, "0 to 1.5 eV": 0.24}, "shares_at_the_fermi_level_percent": {"Bi 6p": 56, "Ba 5d": 17, "Pd 4d": 12, "Ag 4d": 6, "Bi 6s": 3, "the rest": 7}, "states_at_the_fermi_level_per_eV_per_atom_of_its_element": {"Ba 5d": 0.37, "Pd 4d": 0.51, "Ag 4d": 0.084, "Bi 6s": 0.032, "Bi 6p": 0.62}}, "structure": {"cell": {"a": 4.942, "c": 11.525}, "sites": [["Ba", "2g", 0, 0.5, 0.2361], ["Pd", "1a", 0, 0, 0], ["Ag", "1b", 0.5, 0.5, 0], ["Ag", "2g", 0, 0.5, 0.6371], ["Bi", "1c", 0.5, 0.5, 0.5], ["Bi", "1d", 0, 0, 0.5], ["Bi", "2g", 0, 0.5, 0.8791]], "relaxed_in": "r²SCAN+rVV10", "starting_structure": "a calculated one from the Alexandria database"}, "ground_state": {"method": "r²SCAN+rVV10", "program": "our DFT code", "energy_above_hull_meV_per_atom": 53, "magnetic_order": "none"}, "notes_on_the_results": {"notes": ["Within 1.5 eV of the Fermi level the density of states, per eV and atom and averaged over about 0.1 eV, is highest (0.63) at −0.80 eV. Within 1.5 eV of the Fermi level it is lowest (0.13) at +1.10 eV.", "The remaining notes are on the crystal's structure and ground state.", "Spin–orbit coupling takes the ground state's density of states at the Fermi level from 0.44 to 0.32 per eV per atom."]}, "run_times": {"this_property": ["Our DFT code, r²SCAN+rVV10 single point with density of states, 2 runs (10 atoms, 147 k-points, 1,014-point k-mesh for the density of states): 47 to 57 s each on 16 vCPUs.", "Of these, the runs added for the analysis of the shells (methods run: r²SCAN+rVV10) used 13 vCPU-minutes.", "Of these, the runs added for the analysis of the Fermi level (methods run: r²SCAN+rVV10) used 15 vCPU-minutes.", "A calculation may also rest on runs that weren't added for it."]}}